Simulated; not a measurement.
{"formula": "Li3Hg2Tl", "space_group": "P4/mmm", "property": "orbital make-up of the electronic states", "method": {"name": "r²SCAN, with Löwdin's projections of the states", "program": "our DFT code", "known_error": "In our tests on 61 crystals, our DFT code and VASP agreed within 0.05 eV on a centre and 1 point on a share nine times in ten, but another choice of orbitals often changes a share by 10 to 60% of itself, and typically moves a centre by 0.1 eV, or by 0.3 for an early metal's d and 0.7 for a metal's p."}, "notes": ["Our DFT code projects the states on free atoms' orbitals, made orthogonal by Löwdin's method, and our own script averages over energy, so counts and shares are approximate.", "A shell's centre is the mean energy of the middle 80% of its filled states, over all its element's atoms, and its marks are the means around their 10% and 90% points. Its count includes its share of the bonds, so a formally empty shell has one too.", "Energies are from the Fermi level, and states are counted down to −17 eV. A shell may have gaps between its marks, so its centre is a mean and needn't be a level. Weight in a distant band can pull a mark far out, and the centre too.", "Densities of states are of both spins, and are converged to about 5%, except beside narrow peaks and in dips. Those at the Fermi level are averaged over about 0.1 eV, so beside a steep edge they take in its tail.", "These states are calculated without spin–orbit coupling, which would split Hg 5d and Tl 6p."], "caution": "Some of these results are doubtful; see the notes after them.", "values": {"filled_shells": {"Hg 5d": {"electrons_per_atom": 10.0, "centre_eV": -7.6, "lower_mark_eV": -8.0, "upper_mark_eV": -7.1}, "Tl 6s": {"electrons_per_atom": 1.6, "centre_eV": -6.52, "lower_mark_eV": -8.8, "upper_mark_eV": -2.8}, "Tl 6p": {"electrons_per_atom": 2.5, "centre_eV": -2.28, "lower_mark_eV": -6.9, "upper_mark_eV": -0.4}}, "states_at_the_fermi_level_per_eV_per_atom": 0.29, "mean_states_per_eV_per_atom_in_ranges_from_the_fermi_level": {"−1.5 to 0 eV": 0.31, "−0.3 to 0 eV": 0.3, "0 to 0.3 eV": 0.29, "0 to 1.5 eV": 0.29}, "shares_at_the_fermi_level_percent": {"Tl 6p": 31, "Tl 6s": 4, "Hg 5d": 1, "the rest": 64}, "states_at_the_fermi_level_per_eV_per_atom_of_its_element": {"Hg 5d": 0.009, "Tl 6s": 0.066, "Tl 6p": 0.55}}, "structure": {"cell": {"a": 3.338, "c": 10.099}, "sites": [["Li", "1a", 0, 0, 0], ["Li", "2g", 0, 0, 0.3186], ["Hg", "2h", 0.5, 0.5, 0.161], ["Tl", "1d", 0.5, 0.5, 0.5]], "relaxed_in": "r²SCAN", "starting_structure": "a calculated one from the Open Quantum Materials Database"}, "ground_state": {"method": "r²SCAN", "program": "our DFT code", "energy_above_hull_meV_per_atom": 0, "magnetic_order": "none"}, "notes_on_the_results": {"notes": ["Within 1.5 eV of the Fermi level the density of states, per eV and atom and averaged over about 0.1 eV, is highest (0.34) at −1.20 eV. Within 1.5 eV of the Fermi level it is lowest (0.26) at +1.10 eV.", "The rest of the states lies in shells that aren't named, such as most elements' outer s, or in no orbital, as between the atoms. At the Fermi level it is so large that the named shells are a poor description. Most metals' empty p shells aren't projected on, so their neighbours' counts and shares take in part of that weight."]}, "run_times": {"this_property": ["Our DFT code, r²SCAN single point with density of states (6 atoms, 484 k-points, 2,800-point k-mesh for the density of states): 13 s on 4 vCPUs (AMD EPYC)."]}}